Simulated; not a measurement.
{"formula": "BaIn2Te2S2", "space_group": "Cccm", "property": "orbital make-up of the electronic states", "method": {"name": "r²SCAN+rVV10, with Löwdin's projections of the states", "program": "our DFT code", "known_error": "In our tests on 61 crystals, our DFT code and VASP agreed within 0.05 eV on a centre and 1 point on a share nine times in ten, but another choice of orbitals often changes a share by 10 to 60% of itself, and typically moves a centre by 0.1 eV, or by 0.3 for an early metal's d and 0.7 for a metal's p."}, "notes": ["Our DFT code projects the states on free atoms' orbitals, made orthogonal by Löwdin's method, and our own script averages over energy, so counts and shares are approximate.", "A shell's centre is the mean energy of the middle 80% of its filled states, over all its element's atoms, and its marks are the means around their 10% and 90% points. Its count includes its share of the bonds, so a formally empty shell has one too.", "Energies are from the valence-band top, and states are counted down to −17 eV. A shell may have gaps between its marks, so its centre is a mean and needn't be a level. Weight in a distant band can pull a mark far out, and the centre too.", "The shares of the highest filled and the lowest empty state are means over any states that are degenerate with them. Those within 0.3 eV can differ, since a flatter band nearby can outweigh that state.", "The rest of the states lies in shells that aren't named, such as most elements' outer s, or in no orbital, as between the atoms. Most metals' empty p shells aren't projected on, so their neighbours' counts and shares take in part of that weight.", "The empty d shell of Ba is projected on for the shares, and not for the counts.", "The d shell of Ba is wide enough to take in part of the neighbours' states, so its weight in the filled states can be too high.", "These states are calculated without spin–orbit coupling, which would split Ba 5p, In 5p and Te 5p.", "The remaining notes are on the crystal's structure and ground state.", "The gap in r²SCAN+rVV10 is typically 20 to 30% too narrow, by our tests."], "structure": {"cell": {"a": 6.949, "b": 11.672, "c": 11.505}, "sites": [["Ba", "4a", 0, 0, 0.25], ["In", "8l", 0.015, 0.2716, 0], ["Te", "8k", 0.25, 0.25, 0.3182], ["S", "8l", 0.2159, 0.0892, 0]], "relaxed_in": "r²SCAN+rVV10", "starting_structure": "a calculated one, made by putting other elements into a structure from the Materials Project or the Crystallography Open Database and relaxing it with the learned potential PET-OMat"}, "values": {"filled_shells": {"Ba 5p": {"electrons_per_atom": 6.0, "centre_eV": -12.51, "lower_mark_eV": -12.8, "upper_mark_eV": -11.6}, "In 5s": {"electrons_per_atom": 1.0, "centre_eV": -5.53, "lower_mark_eV": -11.6, "upper_mark_eV": -3.3}, "In 5p": {"electrons_per_atom": 1.6, "centre_eV": null, "lower_mark_eV": null, "upper_mark_eV": -1.1}, "Te 5s": {"electrons_per_atom": 1.7, "centre_eV": -10.11, "lower_mark_eV": -11.2, "upper_mark_eV": -6.8}, "Te 5p": {"electrons_per_atom": 4.6, "centre_eV": -1.48, "lower_mark_eV": -4.1, "upper_mark_eV": -0.4}, "S 3p": {"electrons_per_atom": 4.9, "centre_eV": -1.88, "lower_mark_eV": -4.3, "upper_mark_eV": -0.7}}, "shares_within_0.3_eV_of_the_valence_band_top_percent": {"Te 5p": 58, "S 3p": 33, "In 5p": 4, "Ba 5d": 1, "Te 5s": 1, "the rest": 2}, "shares_within_0.3_eV_of_the_conduction_band_bottom_percent": {"In 5s": 41, "Te 5p": 20, "S 3p": 12, "Ba 5d": 11, "In 5p": 7, "Te 5s": 1, "the rest": 7}, "shares_of_the_highest_filled_state_percent": {"S 3p": 52, "Te 5p": 43, "In 5p": 2, "the rest": 2}, "shares_of_the_lowest_empty_state_percent": {"In 5s": 45, "Te 5p": 19, "S 3p": 11, "Ba 5d": 11, "In 5p": 5, "Te 5s": 1, "the rest": 9}}, "ground_state": {"method": "r²SCAN+rVV10", "program": "our DFT code", "energy_above_hull_meV_per_atom": 46, "magnetic_order": "none"}, "notes_on_the_results": {"notes": ["Part of In 5p lies far down, among the s bands, which pull its lower mark down to −11.8 eV, and can pull its centre too, which comes out at −4.79 eV, so neither is given as a value.", "The highest energy at which Ba 5p holds most of the states is −12.40 eV, with no empty range between that and the next filled states."]}, "run_times": {"this_property": ["Our DFT code, r²SCAN+rVV10 single point with density of states, 2 runs (14 atoms, 75 k-points, 500-point k-mesh for the density of states): 30 to 55 s each on 16 vCPUs.", "Of these, the runs added for the analysis of the shells (methods run: r²SCAN+rVV10) used 8.0 vCPU-minutes.", "Of these, the runs added for the analysis of the band edges (methods run: r²SCAN+rVV10) used 15 vCPU-minutes.", "A calculation may also rest on runs that weren't added for it."]}}